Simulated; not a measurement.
{"formula": "SiO2", "space_group": "C2/c", "property": "point defect", "of": {"defect": "Si vacancy", "site_is_one_of": [["Si", "8f", 0.1822, 0.1415, 0.0725], ["Si", "8f", 0.216, 0.4081, 0.4588]]}, "method": {"name": "r²SCAN supercell at one k-point, searched from several starting structures in PBEsol, corrected for its size, and set against HSE06's band edges", "program": "VASP 6.6.1, with our DFT code for the band edges and the permittivity, and pydefect 0.10.1 for the correction"}, "notes": ["Charges from +2 to −4 were calculated, in a supercell of 96 atoms whose images lie 11.3 Å apart. There, at one mean-value k-point, away from Γ, VASP relaxed 67 defect structures with PBEsol, and then, with r²SCAN, the best at each charge that the defect held. A relaxation stops, often at its first step in the second functional, once it is predicted to gain under 4 meV more in the first or 8 meV in the second, and that gain is counted. One that runs out of steps may have up to 50 meV left. The size correction (after Kumagai and Oba) uses a static permittivity of 5.0 to 5.2 by axis.", "Only the nearest neighbours are listed, so longer bonds may be left out.", "The remaining notes are on the crystal's structure and ground state.", "The measured crystal that matches it was made under high pressure, and may be only metastable at normal pressure.", "A real form can lie above another if it is made at high pressure or temperature. DFT can also misrank two forms, as r²SCAN puts rutile above anatase, and hcp Co above bcc.", "The gap in r²SCAN is typically 20 to 30% too narrow, by our tests."], "caution": "Some of these results are doubtful; see the notes after them.", "values": {"stable_charges": null, "transition_levels": null, "formation_energy_with_fermi_level_at_valence_band_top_eV": null, "formation_energy_with_fermi_level_in_mid_gap_eV": null}, "structure": {"cell": {"a": 7.148, "b": 12.396, "c": 7.134, "beta": 119.56}, "sites": [["Si", "8f", 0.1822, 0.1415, 0.0725], ["Si", "8f", 0.216, 0.4081, 0.4588], ["O", "4c", 0.25, 0.25, 0], ["O", "4e", 0, 0.3659, 0.25], ["O", "8f", 0.0759, 0.1261, 0.5606], ["O", "8f", 0.209, 0.4617, 0.977], ["O", "8f", 0.2343, 0.3536, 0.6721]], "relaxed_in": "r²SCAN", "starting_structure": "a measured one from the Crystallography Open Database"}, "ground_state": {"method": "r²SCAN", "program": "our DFT code", "energy_above_hull_meV_per_atom": 14, "magnetic_order": "none"}, "notes_on_the_results": {"notes": ["The band edges are HSE06's, by our DFT code, 7.7 eV apart. Aligned by the mean electrostatic potential, HSE06's valence-band top lies 0.88 eV below r²SCAN's, and its conduction-band bottom 0.29 eV above r²SCAN's, whose gap is 6.53 eV with the supercell's settings. Unless it is said below, a deep level stays put while those edges move, so its depth changes by that edge's shift.", "The defect's levels aren't settled, since at a charge of −2 and −3 a run didn't finish or didn't settle.", "The study goes on without counting those runs of the defect, so none of the numbers below is settled. As the Fermi level rises through the gap, the defect's charge goes from +2 to +1, then 0, then −1, then −2, then −3, then −4. (+2/+1) lies 1.86 eV above the valence-band top and 5.85 eV below the conduction-band bottom. (+1/0) lies 2.65 eV above the valence-band top and 5.05 eV below the conduction-band bottom. (0/−1) lies 3.71 eV above the valence-band top and 4.00 eV below the conduction-band bottom. (−1/−2) lies 4.23 eV above the valence-band top and 3.47 eV below the conduction-band bottom. (−2/−3) lies 4.35 eV above the valence-band top and 3.35 eV below the conduction-band bottom. (−3/−4) lies 5.43 eV above the valence-band top and 2.28 eV below the conduction-band bottom.", "At a charge of −4, one O atom nearby moves 1.3 Å away from the site, and then has 1 Si at 1.52 Å, while 5 other O atoms move 0.8 to 1.1 Å. At a charge of −3, with one unpaired electron and 88% of the atoms' spin on two O, one O atom nearby moves 1.0 Å away from the site, and then has 2 Si at 1.59 to 1.87 Å, while 3 other O atoms move 0.6 to 0.9 Å. At a charge of −2, one Si atom nearby moves 1.4 Å, to lie between two empty sites, and then has 5 O at 1.73 to 1.91 Å, and two O have formed a bond of 1.51 Å. At a charge of −1, with one unpaired electron and 71% of the atoms' spin on one O, one O atom nearby moves 1.8 Å, and then has 1 O at 1.35 Å, while 2 other O atoms move 1.0 Å. At a charge of 0, one O atom nearby moves 2.6 Å, into the empty site, and then has 2 O at 1.43 to 1.51 Å, while one other O atom moves 1.5 Å.", "Formation energy, not settled: 8.71 eV with the Fermi level in mid-gap (4.35 eV at the valence-band top and −4.24 eV at the conduction-band bottom), under the conditions of growth that favour the defect most, with a chemical potential, counted from the element at 0 K, of −6.82 eV for Si, in equilibrium with O₂ gas at 1000 K and 1 bar. Under the conditions that favour it least, it costs 6.82 eV more. Where the energy is below zero, the defect would form until it had moved the Fermi level.", "At a charge of 0 the defect can capture an electron from the conduction-band bottom, which frees 4.00 eV. Its luminescence isn't settled, since its levels aren't, so these numbers are only for information. The atoms then rearrange, by 12.0 amu^½ Å in mass-weighted distance, and give 3.36 eV to phonons, so the emission peaks at 0.64 eV. Of that relaxation, 0.32 eV is the correction for the cell's size, mostly for the ions' polarisation beyond it. The motion and its forces are only those within the cell. An atom moves by 1.5 Å or more, so that distance is too long if a like site lies nearer. By the forces that set off that motion, the phonons' mean energy is 75 meV, and so the Huang–Rhys factor is 44. That makes the band 1.19 eV wide at half its height in the cold, and 1.25 eV at 300 K. The two states' parabolas cross 0.03 eV up, which is the classical barrier to capture without light. Any error in HSE06's gap passes into these energies.", "At a charge of 0, −2 and −3 at least one starting structure didn't settle, or rearranged the whole cell, and is left out. It didn't settle on every site, so a lower one may have been missed. At a charge of −2 or above, the vacancy's holes can bond the anions around it in many ways. So further starting structures brought those anions together, or moved one towards the empty site. The most promising new structures, if any, were also relaxed in r²SCAN, and count where it finds them clearly lower. A still lower one isn't ruled out.", "The remaining notes are on the crystal's structure and ground state.", "The crystal lies 14 meV per atom above another structure of this formula, a measured one (COD 9005017) in space group P3_221."], "on_the_method": {"known_error": "This sort of defect wasn't checked systematically, but donors' levels deeper than 0.1 eV were 0.4 eV from measured ones on average, and anion vacancies' 0.6 eV; formation energies were 0.5 eV off for Schottky and Frenkel pairs, nearly all in halides, and a like calculation of neutral oxygen vacancies was 0.8 eV off."}}, "run_times": {"this_property": ["Our DFT code, r²SCAN single point (24 atoms, 40 k-points): 9 s on 4 vCPUs (Intel Xeon Platinum 8488C).", "Our DFT code, HSE06 single point with band energies (24 atoms, 3×3×3 k-mesh, bands at 1 k-point): 50 s on 16 vCPUs (Intel Xeon).", "Our DFT code, r²SCAN single point with band energies (24 atoms, 4×4×4 k-mesh, bands at 4 k-points): 15 s on 4 vCPUs (Intel Xeon 6975P-C).", "Our DFT code, r²SCAN DFPT Γ-point phonons, permittivity and Born charges with their ground state (24 atoms, 40 k-points, further k-points of its own for the field's response): 2.4 min on 4 vCPUs (Intel Xeon 6975P-C).", "pydefect, finite-size charge corrections, 55 runs: 2 to 6 s each on 4 vCPUs, summing to 2.4 min.", "Its runs, timed or not, include those on the perfect crystal, and any on an element, but not those behind its hull of competing phases."]}}